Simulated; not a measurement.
{"formula": "CsTbTe4", "space_group": "P4/nbm", "property": "relaxed structure and formation energy", "method": {"name": "r²SCAN+rVV10", "program": "our DFT code"}, "notes": ["A learned potential took the relaxation's first steps, and DFT finished it. No distortion of lower symmetry was looked for, except any that an order of spins or orbitals brings, so the crystal may be unstable against one.", "The values with spin–orbit coupling rest on a further run, with no atom moved. All the others leave it out. In our tests on six compounds, our DFT code and VASP differed by 0.01 eV per atom on average in the coupling's effect on the formation energy.", "The hull is built from a list of measured and predicted phases of these elements, in the same method. Most of those were relaxed by a learned potential and then loosely by DFT, which in a few left the potential's cell as it was.", "The formation energy is relative to bcc Cs, hcp Tb (taken without spin, though weak 5d moments would lower that metal by about 20 meV per atom in r²SCAN with 4f frozen) and trigonal Te.", "Our list of phases has no other structure of this formula, so none was compared.", "Tb is calculated as trivalent, with its 4f electrons held in the core, so their moment and levels are left out. Its PAW file is pslibrary's, regenerated with an added f projector that was set by agreement with VASP.", "Holding 4f in the core leaves false steps in formation energy from one lanthanide to the next. The energy above the hull mostly cancels these steps. A frozen 4f shell overstates the lanthanides' contraction. In our r²SCAN tests against measured cells, insulators' volumes were typically 2% too large with Pr or Nd and 1 to 2% too small with Dy to Tm, against 0.5% too large with Y, La or Lu.", "Without spin–orbit coupling, a narrow gap in r²SCAN+rVV10 of a compound of Sb, Te, Hg or Tl can be too wide as well as too narrow.", "Its values with spin–orbit coupling are our DFT code's without it, plus the changes that VASP finds in r²SCAN, since our DFT code can't add it with our PAW files that hold 4f electrons in the core."], "caution": "Some of these results are doubtful; see the notes after them.", "values": {"formation_energy_eV_per_atom": -1.139, "energy_above_hull_meV_per_atom": 0, "band_gap_eV": 0.35, "gap_is_direct": false, "least_direct_gap_eV": 1.07, "density_g_per_cm3": 6.03, "volume_Å3_per_atom": 36.83, "magnetic_order_without_4f_moments": "none", "formation_energy_with_spin_orbit_eV_per_atom": -1.128, "band_gap_with_spin_orbit_eV": 0.31, "least_direct_gap_with_spin_orbit_eV": 1.02, "dimensions_of_bonding": 3, "is_polar": false, "nearest_neighbours_Å": {"Te–Te": 2.8, "Tb–Te": 3.2, "Cs–Te": 3.9}, "neighbours": {"Cs": "8 Te at 3.90 Å", "Tb": "8 Te at 3.20 Å [TbTe₈ square antiprism]", "Te": "1 Te at 2.80 Å, 2 Tb at 3.20 Å and 2 Cs at 3.90 Å"}, "lowest_mixture_of_other_formulas": [{"formula": "TbTe3", "space_group": "Cmcm", "share_of_atoms": 0.381, "formation_energy_eV_per_atom": -1.105, "structure_is_from": "the Materials Project"}, {"formula": "Cs2Te5", "space_group": "Cmcm", "share_of_atoms": 0.333, "formation_energy_eV_per_atom": -0.686, "structure_is_from": "the Materials Project"}, {"formula": "CsTbTe2", "space_group": "P6_3/mmc", "share_of_atoms": 0.286, "formation_energy_eV_per_atom": -1.671, "structure_is_by_analogy": true}], "energy_above_that_mixture_meV_per_atom": -12}, "structure": {"origin_choice": 2, "cell": {"a": 6.857, "c": 9.4}, "sites": [["Cs", "2a", 0.25, 0.25, 0], ["Tb", "2b", 0.25, 0.25, 0.5], ["Te", "8m", 0.1055, 0.8945, 0.3061]], "relaxed_in": "r²SCAN+rVV10", "before_relaxation": {"source": "a calculated one, made by putting other elements into a structure from the Materials Project or the Crystallography Open Database and relaxing it with the learned potential PET-OMat", "space_group": "P4/nbm", "origin_choice": 2, "cell": {"a": 6.918, "c": 9.626}, "sites": [["Cs", "2a", 0.25, 0.25, 0], ["Tb", "2b", 0.25, 0.25, 0.5], ["Te", "8m", 0.105, 0.895, 0.3106]]}}, "notes_on_the_results": {"notes": ["With a gap as narrow as this crystal's, r²SCAN+rVV10 can put the wrong valley lowest, as it does in Ge.", "Through its 8 Te, Tb shares edges with 4 Tb. That count leaves out Cs.", "The relaxed crystal is itself among the listed phases, one built by analogy with a form of CsGdTe₄.", "No moments survive from a start with parallel spins.", "The band gap is indirect, from Γ to a point near k = (0.29, 0.29, 0). The least direct gap lies at Γ. Here k is in the reciprocal axes of the conventional cell.", "In VASP's r²SCAN, the gap with spin–orbit coupling is 0.32 eV, against 0.36 eV without it."], "on_the_method": {"known_error": "On compounds with a large volume per atom in our tests, it missed measured formation enthalpies by 0.06 eV per atom and volumes by 1.7% on average. Its competing phases and elements may have used any of our builds. Put on one zero, their energies agreed within 0.13 meV per atom in nine of ten, but about one magnetic run in fifty ended in another state."}}, "run_times": {"relaxation_and_ground_state": ["The learned potential PET-OMat, first guess at the structure, which DFT may not use (12 atoms): 8 s on 4 vCPUs (Intel Xeon).", "Our DFT code, r²SCAN+rVV10 single point, 2 runs (12 atoms): 31 s (36 k-points, spin-polarised) and 49 s (128 k-points) on 4 vCPUs (Intel Xeon).", "Our DFT code, r²SCAN+rVV10 relaxation, 2 runs (12 atoms): 7 s (96 k-points, 2 steps) and 14 s (36 k-points, 7 steps) on 16 vCPUs (Intel Xeon).", "Our DFT code, r²SCAN+rVV10 single point with band energies (12 atoms, 64 k-points, bands at 39 k-points): 14 s on 16 vCPUs (Intel Xeon).", "Our DFT code, r²SCAN+rVV10 single point with band energies (12 atoms, 64 k-points, bands at 13 k-points): 41 s on 4 vCPUs (Intel Xeon)."]}}